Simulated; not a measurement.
{"formula": "V2Mo2Al3", "space_group": "R-3m", "property": "Bader charges", "method": {"name": "r²SCAN, with Bader's analysis of the density", "program": "our DFT code", "known_error": "In our tests on over 100 crystals, our DFT code's and VASP's mean charges of an element differed by 0.01 e in the median, and by about 0.3 e at most, in perchlorates, where our DFT code's match a calculation with all the electrons."}, "notes": ["Sites are numbered by element in the order of the structure's list, and are given only where an element's atoms differ by 0.05 e or more.", "A Bader charge is not an oxidation state: in a salt it's usually smaller, and in an alloy it also counts how the atoms share the space.", "Our own script averages the atoms' charges, and gives any maximum of the density on a bond between two like atoms of a non-metal or metalloid to those atoms.", "Electrons between the atoms, as in an electride, count as an atom's unless the density has a maximum there."], "values": {"mean_charges_e": {"V": 0.49, "Mo": -1.32, "Al": 0.55}, "charges_of_unlike_sites_e": {"Al1": 0.43, "Al2": 0.61}, "mean_basin_volumes_Å3": {"V": 11.8, "Mo": 21.4, "Al": 11.6}}, "structure": {"cell": {"a": 4.34, "c": 18.604}, "sites": [["V", "6c", 0, 0, 0.286], ["Mo", "6c", 0, 0, 0.4238], ["Al", "3a", 0, 0, 0], ["Al", "6c", 0, 0, 0.1447]], "relaxed_in": "r²SCAN", "starting_structure": "a calculated one from the Alexandria database"}, "ground_state": {"method": "r²SCAN", "program": "our DFT code", "energy_above_hull_meV_per_atom": 83, "magnetic_order": "none"}, "run_times": {"this_property": ["Our DFT code, r²SCAN single point with Bader charges (7 atoms, 1,323 k-points): 50 s on 4 vCPUs (Intel Xeon)."]}}